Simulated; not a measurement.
{"formula": "BaSrNi2O6", "space_group": "P-6m2", "property": "electric field gradients and quadrupole couplings", "method": {"name": "r²SCAN+U (U = 2.4 eV on Ni)", "program": "our DFT code", "known_error": "In our tests on 74 crystals, none a known magnet or with a U, 83 quadrupole couplings lay typically 10% from the measured ones, but small ones can be far off, and in four salts with nearly degenerate d orbitals Fe's Mössbauer splittings were mostly 1.6 to 3 times too large."}, "notes": ["The gradients are for atoms at rest. Vzz is the tensor's principal value of largest size. A coupling is the size of eQVzz/h, for the isotope's tabulated quadrupole moment Q (Stone, IAEA, INDC(NDS)-0833, 2021). A site's number counts its element's sites in the structure's order.", "The gradient at Ni is less sure than the known error says. In our repeats of gradients over 0.3 × 10²¹ V/m² that passed our other checks, our DFT code's and VASP's sizes differed by over a quarter at 17 of 48 sites of Ni and 12 of 44 of Ir, against 4% of all others.", "The remaining notes are on the crystal's structure and ground state.", "In a compound of low-spin Fe, Co or Ni without moments, the gap in r²SCAN+U can be too wide as well as too narrow."], "values": {"sites": {"Ba": {"Vzz_1e21_V_per_m2": 16.0, "asymmetry": 0.0, "isotope": "137Ba", "quadrupole_coupling_size_MHz": 91.3, "highest_NQR_line_MHz": 45.6}, "Sr": {"Vzz_1e21_V_per_m2": 6.92, "asymmetry": 0.0, "isotope": "87Sr", "quadrupole_coupling_size_MHz": 51.0, "highest_NQR_line_MHz": 8.5}, "Ni": {"Vzz_1e21_V_per_m2": 1.46, "asymmetry": 0.0, "isotope": "61Ni", "quadrupole_coupling_size_MHz": 5.7, "highest_NQR_line_MHz": 2.85}, "O1": {"Vzz_1e21_V_per_m2": -14.0, "asymmetry": 0.06, "Vzz_axis": "at right angles to c", "isotope": "17O", "quadrupole_coupling_size_MHz": 8.67, "highest_NQR_line_MHz": 2.6}, "O2": {"Vzz_1e21_V_per_m2": -12.5, "asymmetry": 0.07, "Vzz_axis": "at right angles to c", "isotope": "17O", "quadrupole_coupling_size_MHz": 7.71, "highest_NQR_line_MHz": 2.31}}}, "structure": {"cell": {"a": 5.527, "c": 4.759}, "sites": [["Ba", "1a", 0, 0, 0], ["Sr", "1d", "1/3", "2/3", 0.5], ["Ni", "2i", "2/3", "1/3", 0.2498], ["O", "3j", 0.5162, 0.4838, 0], ["O", "3k", 0.8164, 0.1836, 0.5]], "relaxed_in": "r²SCAN+U (U = 2.4 eV on Ni)", "starting_structure": "a calculated one, made by putting other elements into a structure from the Materials Project or the Crystallography Open Database and relaxing it with the learned potential PET-OMat"}, "ground_state": {"method": "r²SCAN+U", "program": "our DFT code", "energy_above_hull_meV_per_atom": 21, "magnetic_order": "none"}, "notes_on_the_results": {"notes": ["By Löwdin's projections, O1's p orbital along the axis of Vzz holds 1.84 electrons, and the two across it 1.53 each on average; O2's p orbital along the axis of Vzz holds 1.84 electrons, and the two across it 1.53 each on average. These counts move charge from anions to cations, so they compare only between sites with like neighbours, and to about 0.03 electron. In our tests such counts followed large changes of a gradient, but not always those of about 10%."]}, "run_times": {"this_property": ["Our DFT code, r²SCAN+U single point with electric field gradients (10 atoms, 392 k-points): 16 s on 4 vCPUs (AMD EPYC).", "Our DFT code, r²SCAN+U single point (10 atoms, 392 k-points): 19 s on 4 vCPUs (AMD EPYC).", "Together these used 2.3 vCPU-minutes."]}}